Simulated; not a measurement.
{"formula": "YNiC2", "space_group": "Amm2", "property": "relaxed structure and ground state", "method": {"name": "r²SCAN", "program": "dft", "in_general": "The crystal is relaxed with density functional theory in a plane-wave PAW code, using r²SCAN, a meta-GGA functional, with spin. DFT starts from a learned potential's guess (PET-MAD or PET-OMat) where that lies near the starting structure, and from the starting structure too where the guess goes far. A few collinear magnetic orders are tried wherever a moment survives, and the relaxation keeps the starting symmetry unless such an order lowers it. All this is at 0 K, for perfectly ordered crystals, without zero-point energy, spin–orbit coupling, a Hubbard U or long-range dispersion forces."}, "values": {"volume_Å3_per_atom": 12.11, "density_g_per_cm3": 5.88, "formation_energy_eV_per_atom": -0.437, "cohesive_energy_eV_per_atom": 6.44, "band_gap_eV": 0.0, "magnetic_order": "none"}, "structure": {"cell": {"a": 3.613, "b": 4.484, "c": 5.979}, "sites": [["Y", "2a", 0, 0, 0], ["Ni", "2b", 0.5, 0, 0.3902], ["C", "4e", 0.5, 0.1524, 0.7001]], "relaxed_in": "r²SCAN", "starting_structure": "a calculated one from the Materials Project", "before_relaxation": {"space_group": "Amm2", "cell": {"a": 3.611, "b": 4.486, "c": 5.982}, "sites": [["Y", "2a", 0, 0, 0], ["Ni", "2b", 0.5, 0, 0.3897], ["C", "4e", 0.5, 0.1526, 0.6999]]}}, "notes_on_the_results": {"notes": ["Relaxed YNiC₂: space group Amm2, 4 atoms in the primitive cell, 12.11 Å³ per atom, 5.88 g/cm³", "Neighbours: Y has 8 C (4 at 2.64 and 4 at 2.67 Å) and 6 Ni at 2.95 Å. Ni has 4 C (2 at 1.93 and 2 at 1.97 Å) and 6 Y at 2.95 Å. C has 1 C at 1.37 Å, 2 Ni at 1.93 and 1.97 Å and 4 Y (2 at 2.64 and 2 at 2.67 Å). The shortest Y–Y distance is 3.61 Å and Ni–Ni 3.61 Å.", "Formation energy: −0.437 eV per atom, from hcp Y (space group P6_3/mmc, ferromagnetic in r²SCAN, unlike the real metal; the moments lower it by about 40 meV per atom), ferromagnetic fcc Ni (space group Fm-3m) and graphite (space group P6_3/mmc).", "Magnetism: no moments. No lower state came from starting with parallel spins.", "Band gap (r²SCAN): none, so it is a metal. The density of states at the Fermi level, averaged over about 0.1 eV, is 0.27 per eV per atom."]}, "run_times": {"this_calculation": ["r²SCAN single point, 4 runs (4 atoms): from 6 s (640 k-points, light settings) to 9 s (640 k-points, spin-polarised, light settings) on 4 vCPUs (AMD EPYC), summing to 31 s.", "r²SCAN relaxation (4 atoms, 800 k-points, 6 steps): 13 s on 4 vCPUs (AMD EPYC).", "r²SCAN relaxation (4 atoms, 4,050 k-points, 4 steps): 23 s on 16 vCPUs (AMD EPYC).", "r²SCAN single point with band energies (4 atoms, 972 k-points, bands at 662 k-points): 17 s on 4 vCPUs (AMD EPYC).", "Together these used 10 vCPU-minutes."]}}